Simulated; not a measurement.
{"material": "amorphous Hf₂Si₂O₅N₂", "defect": "interstitial Na", "method": "These results are calculated by density functional theory, in the hybrid HSE06 unless a key names another functional. The film is modelled by 6 periodic cells, with no surface, which were chosen from 12 for a low energy, a wide gap and few dangling bonds. First the learned potential PET-MAD-S 1.6 quenched them from the melt at about 70 K/ps, with springs to keep hot anions from pairing. r²SCAN then aged each by keeping whichever of over 100 local disturbances lowered it, and r²SCAN+rVV10 relaxed it to zero stress. Plain r²SCAN then relaxed its atoms once more. Each site is a random hollow of a cell. The film only relaxes about the defect, and isn't melted or annealed with it, so an impurity that was there during growth may be bonded otherwise. The search can move the defect by a bond or more, and to another place at each charge. Our plane-wave PAW DFT code relaxed each charge at fixed volume and spin, first in r²SCAN (500 eV) from distorted starts and from the neighbouring charges' structures, and then in HSE06 (450 eV) from the best of those, at Γ. Spin–orbit coupling and zero-point motion are left out. Charged cells have Kumagai and Oba's correction, and vertical levels that of Gake et al., both in our own code, with the film's dielectric constants from perturbation theory in r²SCAN, at Γ in one to three of its cells.", "known_error": "In our tests, mostly on vacancies, H and main-group guests in oxides and nitrides, a site's thermodynamic level in HSE06 moved by 0.05 eV in VASP at the same structures (root mean square), by 0.2 in a cell four times as large, and by 0.2 with 60% more starts, which moved a mean of six sites by 0.1. Most hardly moved, and a few by 1 eV or more. Those starts moved HSE06's vertical levels by 0.4 eV, and formation energies in both HSE06 and r²SCAN by 0.2, apart from two sites in Si₃N₄. Where we compared them, HSE06's gaps of such cells lay from about 1.5 eV under measured ones (SiO₂ and AlN) to about 1 over (Nb₂O₅), so whether a level near an edge is in a real film's gap isn't settled.", "check_against_measurements": "We found no measured level of an identified defect in an amorphous nitride. In HSE06, eleven vertical levels in amorphous oxides were 0.9 eV from measured absorption, photoemission and detrapping energies (root mean square), which misses our bar of 0.6, though an absorption also has the attraction that these leave out. The error in a change was 1.2 eV, against 2.1 for predicting none. HSE06's thermodynamic levels in two silicate glasses failed against redox potentials in melts: under 80% of pairs were in order, and changes were worse than predicting none. A melt compensates each charge and these cells don't, and the errors follow the defect's charge, by about 1 eV for each unit.", "definitions": "A level is the Fermi level at which two relaxed charges are equal in energy, whatever barrier lies between them. A vertical level keeps the atoms of its first charge, and has no attraction between electron and hole. Each method's edges are its own highest filled and lowest empty levels of the same cell with nothing added. They can be tail states, and they and the film's own traps can lie on the miscoordinated atoms that a fast quench leaves. U is the level at which a charge gains an electron less that at which it loses one. It is given only at sites where every carrier is on or beside the defect, and the spin on the Na changes in both steps with no bond between anions made or broken, so its mean needn't be the difference of the mean levels. A carrier counts as spread if under about half of it lies in a sphere of 15 atoms' volume. So small a cell can't hold a shallow, hydrogen-like state. A state with no unpaired electron is spin-restricted. Each method has its own state of each charge, which is the lowest that it found, except that one with a spread carrier has to be 0.7 eV lower to count, and one with a carrier trapped elsewhere 0.5 eV. Charges that weren't tried can be lower, as the film itself can trap further carriers. A bond is any contact within 0.45 Å of the covalent radii's sum that no third atom bridges at over 80°. Formation energies have the Fermi level at the method's own valence edge, and exchange atoms with bcc Na. They leave out what the glass itself gained, where undoing the defect shows a gain. If the Na held all the change, its formal valence would be the charge. An atom's spin or share is that in its Voronoi cell.", "charges_tried": ["+1", "0"], "site": "6 of 6", "place_angstrom": [-0.03, 5.31, 5.13], "the_host_cells_atoms_by_number_of_bonds_in_r2scan": {"Hf": {"5": 5, "6": 11, "7": 4}, "N": {"3": 12, "4": 8}, "O": {"2": 18, "3": 31, "4": 1}, "Si": {"4": 18, "5": 2}}, "structure_before_relaxing_made_from_the_r2scan_host": {"lattice_angstrom": [[11.024, -0.077, -0.093], [-0.079, 11.324, 0.432], [-0.09, 0.417, 10.899]], "positions_angstrom": {"Hf1": [6.09, 1.53, 8.98], "Hf2": [8.43, 10.49, 3.09], "Hf3": [1.58, 3.59, 2.9], "Hf4": [5.06, 10.51, 1.46], "Hf5": [4.3, 9.34, 9.01], "Hf6": [10.62, 0.95, 1.78], "Hf7": [9.83, 2.17, 5.11], "Hf8": [8.04, 10.81, 10.85], "Hf9": [10.64, 4.67, 10.72], "Hf10": [9.04, 4.27, 2.69], "Hf11": [8.97, 3.08, 8.25], "Hf12": [4.2, 6.08, 1.06], "Hf13": [1.22, 7.35, 8.74], "Hf14": [5.39, 2.86, 1.69], "Hf15": [4.66, 0.62, 5.71], "Hf16": [7.58, 7.58, 1.77], "Hf17": [5.88, 6.02, 4.32], "Hf18": [6.83, 9.03, 6.54], "Hf19": [0.62, 0.16, 7.28], "Hf20": [3.32, 4.26, 9.53], "N21": [4.47, 4.18, 0.36], "N22": [9.35, 8.42, 0.52], "N23": [6.38, 4.64, 5.89], "N24": [2.34, 3.89, 4.8], "N25": [6.11, 8.58, 8.34], "N26": [2.77, 8.55, 7.94], "N27": [10.35, 4.59, 8.78], "N28": [3.22, 1.87, 6.71], "N29": [10.28, 10.21, 2.36], "N30": [0.1, 7.03, 10.56], "N31": [4.55, 11.36, 8.29], "N32": [3.53, 11.46, 4.35], "N33": [8.59, 0.63, 0.89], "N34": [2.95, 11.33, 1.57], "N35": [6.99, 7.4, 5.27], "N36": [7.08, 9.57, 1.71], "N37": [0.62, 6.29, 7.1], "N38": [1.99, 0.59, 9.16], "N39": [8.11, 6.02, 3.23], "N40": [8.09, 1.12, 8.86], "O41": [8.86, 3.36, 10.31], "O42": [8.59, 8.53, 3.56], "O43": [5.82, 3.94, 3.45], "O44": [9.76, 11.42, 6.86], "O45": [5.31, 10.02, 5.45], "O46": [4.89, 7.45, 10.23], "O47": [0.99, 9.53, 0.45], "O48": [0.25, 1.16, 10.98], "O49": [2.34, 5.95, 9.48], "O50": [0.98, 5.07, 1.56], "O51": [7.14, -0.26, 6.49], "O52": [7.63, 3.17, 1.69], "O53": [4.08, 6.22, 5.09], "O54": [8.42, 1.95, 6.56], "O55": [4.57, 9.25, 2.95], "O56": [1.57, 3.82, 7.44], "O57": [10.68, 3.61, 3.78], "O58": [8.69, 10.21, 8.87], "O59": [9.91, 6.76, 5.06], "O60": [10.83, 1.75, 8.39], "O61": [9.41, 0.84, 3.57], "O62": [9.27, 7.57, 8.9], "O63": [6.63, 5.94, 8.47], "O64": [1.45, 6.4, 4.51], "O65": [0.75, 8.58, 5.9], "O66": [3.11, 8.83, 5.13], "O67": [4.48, 4.62, 7.97], "O68": [5.93, 1.95, 5.16], "O69": [1.47, 3.31, 10.19], "O70": [11.08, 9.4, 8.26], "O71": [7.42, 7.37, 10.6], "O72": [0.76, 1.85, 5.85], "O73": [6.83, 3.38, 8.17], "O74": [10.47, 2.99, 1.45], "O75": [3.44, 2.48, 2.37], "O76": [6.36, 2.54, 10.73], "O77": [8.83, 8.86, 6.69], "O78": [1.34, 1.47, 2.88], "O79": [6.04, 11.15, 10.55], "O80": [9.16, 5.91, 11.56], "O81": [8.17, 3.26, 4.29], "O82": [3.55, 10.05, 10.79], "O83": [10.08, 3.82, 6.45], "O84": [5.72, 6.71, 2.21], "O85": [4.07, 2.23, 9.29], "O86": [0.35, 7.68, 2.18], "O87": [5.6, 0.86, 1.91], "O88": [3.16, 5.25, 2.84], "O89": [2.58, 7.16, 0.89], "O90": [2.0, 10.73, 6.64], "Si91": [8.4, 0.37, 7.3], "Si92": [9.38, 7.33, 10.55], "Si93": [3.4, 1.16, 8.24], "Si94": [4.08, 9.84, 4.34], "Si95": [0.16, 4.71, 7.44], "Si96": [0.42, 7.02, 5.6], "Si97": [2.19, 9.13, 6.43], "Si98": [6.04, 4.7, 7.55], "Si99": [2.03, 2.91, 6.14], "Si100": [2.28, 10.51, 0.27], "Si101": [2.82, 5.51, 4.44], "Si102": [0.88, 1.87, 9.71], "Si103": [1.08, 6.67, 1.13], "Si104": [9.5, 8.98, 8.13], "Si105": [6.31, 7.25, 9.37], "Si106": [10.78, 8.97, 1.37], "Si107": [2.92, 0.9, 2.57], "Si108": [7.98, 2.14, 0.44], "Si109": [8.48, 7.16, 4.46], "Si110": [6.6, 3.36, 4.82], "Na111": [-0.03, 5.31, 5.13]}}, "gap_in_hse06_ev": 4.27, "gap_in_r2scan_ev": 3.34, "levels": [{"charges": "+1/0", "above_valence_edge_in_hse06_ev": 3.42, "below_conduction_edge_in_hse06_ev": 0.85, "above_valence_edge_in_r2scan_ev": 2.72, "notes_on_hse06": ["Here a carrier lies mainly on the film's atoms beyond the defect's first neighbours at charge 0, in a trap that the film has anyway or that the defect made."]}], "states_in_hse06": [{"charge": "+1", "unpaired_electrons": 0, "lowest_of_the_charges_tried_at_fermi_levels": "below 3.42 eV", "formation_energy_in_r2scan_ev": -3.7, "correction_included_in_hse06_ev": 0.26, "bonds_of_the_added_Na": "O at 2.30, O at 2.43, O at 2.48, O at 2.56, N at 2.70, N at 2.79, Si at 2.96 Å", "unpaired_electrons_tried_in_either_method": [0], "starts": {"HSE06": 1, "r²SCAN": 7}, "largest_force_ev_per_angstrom": 0.022, "relaxed_positions_of_atoms_that_moved_over_0.15_angstrom": {"Na111": [-2.32, 6.32, 7.23]}}, {"charge": "0", "unpaired_electrons": 1, "carriers": "some trapped elsewhere in the film", "lowest_of_the_charges_tried_at_fermi_levels": "above 3.42 eV", "formation_energy_in_r2scan_ev": -0.97, "bonds_of_the_added_Na": "O at 2.31, O at 2.40, O at 2.45, O at 2.55, N at 2.70, Si at 2.98 Å", "shortest_new_or_shortened_unbridged_contacts_between_the_films_cations": ["Hf2–Hf18 at 3.77 Å"], "atoms_with_most_spin": [{"atom": "Hf2", "spin": 0.48, "from_the_added_atom_angstrom": 5.7, "bonds": "O at 2.05, N at 2.10, N at 2.14, O at 2.20, N at 2.35, Hf at 3.77 Å"}, {"atom": "Hf18", "spin": 0.18, "from_the_added_atom_angstrom": 3.4, "bonds": "O at 2.03, O at 2.04, N at 2.07, O at 2.11, N at 2.12, Hf at 3.77 Å"}], "unpaired_electrons_tried_in_either_method": [1], "starts": {"HSE06": 2, "r²SCAN": 20}, "largest_force_ev_per_angstrom": 0.02, "relaxed_positions_of_atoms_that_moved_over_0.15_angstrom": {"Hf15": [4.48, 0.66, 5.73], "Hf18": [6.88, 9.17, 6.4], "N28": [3.07, 1.86, 6.8], "O42": [8.71, 8.39, 3.32], "O45": [5.15, 10.07, 5.58], "O51": [7.14, -0.24, 6.67], "O68": [5.83, 1.98, 5.3], "Na111": [-2.36, 6.39, 7.2]}}]}